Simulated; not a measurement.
{"formula": "Zr12In3Sb", "space_group": "Pmmm", "property": "Mössbauer parameters", "of": {"nucleus": "121Sb"}, "method": {"name": "r²SCAN", "program": "dft", "known_error": "In our tests its isomer shifts missed 16 measured ones by 0.5 mm/s on average, and its quadrupole couplings missed 83 measured ones of various elements, three of them Sb's, by 10% in the median."}, "notes": ["The parameters are for atoms at rest. Velocities are for the γ ray of 37.13 keV. The coupling is eQVzz, for the ground level's tabulated quadrupole moment Q of −543 mb (Stone, IAEA, INDC(NDS)-0833, 2021).", "The hyperfine field rests on the calculated magnetic order, leaves out its orbital and dipolar parts, and isn't given as a value. At Sb in Pd₂MnSb it was 15% too large (Phys. Rev. C 13, OSTI 7362589).", "The isomer shift is against InSb, from the density at the nucleus by a straight line that is fitted to the measured shifts of 16 sites. In our tests that line put InSb itself at +0.47 mm/s, and not at zero. How well it ranks similar crystals hasn't been tested.", "Spin–orbit coupling is left out, which can move the gradients at and beside In and Sb. In our tests it moved some heavy elements' by next to nothing, and Bi's in Bi₂Se₃ by over half.", "The gradients are those of the magnetic state, whose order, uneven filling of the orbitals or slight distortion can give a site a gradient or an asymmetry that the structure's symmetry forbids."], "caution": "The crystal's structure or ground state is in some doubt; see the notes after the results.", "values": {"sites": {"Sb": {"isomer_shift_mm_per_s": 2.42, "quadrupole_coupling_mm_per_s": -0.38, "Vzz_1e21_V_per_m2": 0.86, "asymmetry": 0.45, "Vzz_axis": "along b", "contact_hyperfine_field_T": null}}}, "structure": {"cell": {"a": 5.635, "b": 5.639, "c": 11.29}, "sites": [["Zr", "2m", 0, 0.2498, 0], ["Zr", "2n", 0, 0.2475, 0.5], ["Zr", "2s", 0.5, 0, 0.1237], ["Zr", "2s", 0.5, 0, 0.3728], ["Zr", "4x", 0.2491, 0.5, 0.2515], ["In", "1f", 0.5, 0.5, 0], ["In", "2q", 0, 0, 0.2505], ["Sb", "1h", 0.5, 0.5, 0.5]], "relaxed_in": "r²SCAN", "starting_structure": "a calculated one from the Alexandria database"}, "ground_state": {"method": "r²SCAN", "program": "dft", "energy_above_hull_meV_per_atom": 38, "magnetic_order": "ferromagnetic"}, "notes_on_the_results": {"notes": ["At Sb the calculation gives a contact hyperfine field of −6.8 T, counted as positive along the crystal's net spin moment.", "By Löwdin's projections, Sb's valence shell holds 1.48 s and 3.71 p electrons, of which the p orbital along the axis of Vzz holds 1.23 electrons, and the two across it 1.24 each on average. These counts move charge from anions to cations, so they compare only between sites with like neighbours, and to about 0.03 electron. In our tests an imbalance of under 0.2 electron followed the gradient poorly. In a few test crystals an s electron was worth about −19 mm/s of shift, and a p electron +1.", "The remaining notes are on the crystal's structure and ground state.", "DFT often gives a metal weak moments that the real one lacks, so this one's may not be real."]}, "run_times": {"this_property": ["r²SCAN single point with electric field gradients, 2 runs (16 atoms, spin-polarised): 59 s (280 k-points) and 1.7 min (512 k-points) on 16 vCPUs (AMD EPYC).", "r²SCAN single point (16 atoms, 280 k-points, spin-polarised): 76 s on 16 vCPUs (AMD EPYC).", "Together these used 63 vCPU-minutes."]}}